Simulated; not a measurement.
{"formula": "Cu(C3H4O3N)2·2H2O", "space_group": "P-1", "property": "orbital make-up of the electronic states", "method": {"name": "r²SCAN+rVV10, with Löwdin's projections of the states", "program": "our DFT code", "known_error": "In our tests on 61 crystals, our DFT code and VASP agreed within 0.05 eV on a centre and 1 point on a share nine times in ten, but another choice of orbitals often changes a share by 10 to 60% of itself, and typically moves a centre by 0.1 eV, or by 0.3 for an early metal's d and 0.7 for a metal's p."}, "notes": ["Our DFT code projects the states on free atoms' orbitals, made orthogonal by Löwdin's method, and our own script averages over energy, so counts and shares are approximate.", "A shell's centre is the mean energy of the middle 80% of its filled states, over all its element's atoms, and its marks are the means around their 10% and 90% points. Its count includes its share of the bonds, so a formally empty shell has one too.", "What a shell has below the lowest energy that is counted, as in the 2s bands of N, O and F, is left out, so its count can be short.", "Energies are from the valence-band top, and states are counted down to −12 eV. A shell may have gaps between its marks, so its centre is a mean and needn't be a level. Weight in a distant band can pull a mark far out, and the centre too.", "The shares of the highest filled and the lowest empty state are means over any states that are degenerate with them. Those within 0.3 eV can differ, since a flatter band nearby can outweigh that state.", "The rest of the states lies in shells that aren't named, such as most elements' outer s, or in no orbital, as between the atoms. Most metals' empty p shells aren't projected on, so their neighbours' counts and shares take in part of that weight.", "The remaining notes are on the crystal's structure and ground state.", "Another structure of this formula may hold other molecules, as an isomer does, and then isn't a form of the same compound.", "r²SCAN binds monovalent Cu in oxides too weakly against divalent Cu and the metal, by about 0.1 eV for each Cu atom in our test against measurement. So it makes Cu₂O unstable against CuO and Cu, though the real one is stable.", "Without a U, the gap in r²SCAN+rVV10 of a compound with moments on an open d shell can be several times too narrow.", "r²SCAN+rVV10 can choose the wrong magnetic order, or give one to a crystal that really has none."], "caution": "The crystal's structure or ground state is in some doubt; see the notes after the results.", "structure": {"cell": {"a": 4.744, "b": 6.314, "c": 8.708, "alpha": 86.96, "beta": 89.33, "gamma": 72.67}, "sites": [["N", "2i", 0.1855, 0.9449, 0.7872], ["H", "2i", -0.0036, 0.7797, 0.483], ["H", "2i", 0.2661, 0.5476, 0.559], ["H", "2i", 0.3483, 0.6058, 0.163], ["H", "2i", 0.3612, 0.7969, 0.5117], ["H", "2i", 0.4327, 0.1394, 0.7779], ["H", "2i", 0.4266, 0.3127, 0.955], ["Cu", "1a", 0, 0, 0], ["C", "2i", 0.0898, 0.3054, 0.1926], ["C", "2i", 0.1068, 0.7983, 0.7153], ["C", "2i", 0.191, 0.7285, 0.5579], ["O", "2i", 0.1503, 0.2405, 0.0552], ["O", "2i", 0.1815, 0.4459, 0.2517], ["O", "2i", 0.3596, 0.0457, 0.7061], ["O", "2i", 0.4157, 0.7324, 0.1211]], "relaxed_in": "r²SCAN+rVV10", "starting_structure": "a measured one from the Crystallography Open Database"}, "values": {"filled_shells": {"N 2p": {"electrons_per_atom": 3.2, "centre_eV": -5.7, "lower_mark_eV": -8.8, "upper_mark_eV": -1.4}, "H 1s": {"electrons_per_atom": 0.5, "centre_eV": -6.08, "lower_mark_eV": -9.8, "upper_mark_eV": -3.5}, "Cu 3d": {"electrons_per_atom": 9.3, "centre_eV": -2.07, "lower_mark_eV": -4.3, "upper_mark_eV": -0.4}, "C 2p": {"electrons_per_atom": 2.5, "centre_eV": -5.44, "lower_mark_eV": -9.4, "upper_mark_eV": -2.1}, "O 2p": {"electrons_per_atom": 4.7, "centre_eV": -4.34, "lower_mark_eV": -8.6, "upper_mark_eV": -1.3}}, "shares_within_0.3_eV_of_the_valence_band_top_percent": {"Cu 3d": 57, "O 2p": 28, "N 2p": 7, "C 2p": 1, "the rest": 7}, "shares_within_0.3_eV_of_the_conduction_band_bottom_percent": {"Cu 3d": 61, "O 2p": 19, "N 2p": 9, "C 2p": 2, "the rest": 8}, "shares_of_the_highest_filled_state_percent": {"Cu 3d": 63, "O 2p": 27, "N 2p": 3, "C 2p": 1, "the rest": 5}, "shares_of_the_lowest_empty_state_percent": {"Cu 3d": 62, "O 2p": 19, "N 2p": 8, "C 2p": 2, "H 1s": 1, "the rest": 8}, "other_spins_edge_below_the_valence_band_top_eV": 0.22, "other_spins_edge_above_the_conduction_band_bottom_eV": 1.14, "top_and_bottom_have_opposite_spins": false}, "ground_state": {"method": "r²SCAN+rVV10", "program": "our DFT code", "energy_above_hull_meV_per_atom": 250, "magnetic_order": "ferromagnetic", "kind_of_order_is_decided_in_this_method": false}, "notes_on_the_results": {"notes": ["The remaining notes are on the crystal's structure and ground state.", "Its volume ends 6% smaller than in the measured structure from which it began. The calculation leaves out thermal and zero-point expansion.", "Another structure of this formula, a measured one (COD 7203404) in space group Fdd2, lies 168 meV per atom below the crystal.", "The magnetic order is undecided, since the lowest states are too close to rank with confidence.", "The gap depends on the order: in r²SCAN+rVV10 and on the same k-points, another state, with opposed spins and no net moment, has a gap that is 0.08 eV wider."]}, "run_times": {"this_property": ["Our DFT code, r²SCAN+rVV10 single point with density of states (29 atoms, 72 k-points, 756-point k-mesh for the density of states, spin-polarised): 2.6 min on 16 vCPUs (Intel Xeon)."]}}